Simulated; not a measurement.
{"subject": "A step of wet etching: the Ta–O bond of TaO(OH)₂–OTaO(OH)₂, attacked in water by F⁻, with no further water molecules", "context": "The cluster is a free molecule that stands for one site of Ta₂O₅, with no lattice to hold it. A metal starts with at most four neighbours here, fewer than it has in many solids, and so may react far more easily than its film. Its levels include its uptake of water, which is taken to be fast, so they aren't like for like with a nonmetal's. It can take up only the case's own few waters, which it shares with any second metal, so it may still have too few. The etchant is met in ammonium fluoride and buffered HF. Clusters and etchants are crossed systematically, so this needn't be a workable etch, and one step's rate isn't a film's etch rate.", "cluster_smiles": "[O]=[Ta]([OH])([OH])[O:2][Ta:1](=[O])([OH])[OH]", "etchant_smiles": "[F-:3]", "numbered_atoms": "1 is the centre, 2 leaves it, and 3 or an atom like it attacks. Protons on N, O, S and halogens are free to move, so the names are of the starting forms.", "total_charge": -1, "method": {"search": "A learned potential (OrbMol-v2), with a correction for the solvent that we fitted to DFT, searched at random for the complexes, intermediates and saddles, with protons passing directly or by way of the other molecules. It kept only paths on which the named etchant breaks the named bond, though a water may bind the centre too, and which leave the cluster's other bonds whole. So an attack by another of the molecules, on another bond or on a capping group may be faster. It also left out structures with a further bridge to a metal, which can be much lower. Most of that search ran on a quicker network that we taught to copy the potential, which then refined the lowest. A second search tried more of the waters on each metal, and other ways of sharing them and their protons, at the minima and saddles of the likelier paths, and a third did so again at those that then seemed to decide the barrier. DFT converged those that seemed clearly lower, and ωB97M-V chose among them. B3LYP-D4 binds each of a metal's ligands about 10 kJ/mol more weakly than ωB97M-V. That, and its liking for H₃O⁺, were then allowed for in choosing those forms, the paths and the side wells. All structures are closed shells, so no path by way of radicals, or of the solid's own electrons and holes, was searched.", "structures_and_vibrations": "B3LYP-D4 in PySCF, in a C-PCM continuum of water with SMD's radii (but at least 2 Å for metals), then converged the lowest candidates, followed each saddle downhill to both its ends by relaxations in short steps, and gave the vibrations, by differences of its forces. Its basis is def2-SVP on H to F, and def2-TZVP on heavier atoms without the main groups' f functions, with diffuse functions on N, chalcogens and halogens. Every structure, vibration and energy here is from DFT or beyond. ", "energies": "Final energies are single points by PySCF, in the def2-TZVPD basis with density fitting, in SMD's continuum of water at 25 °C, with SMD18's radii for Br and I and at least 2 Å for each metal. Elements past Kr have def2's scalar-relativistic core potentials, and there is no other relativity, no spin–orbit coupling and no counterpoise correction. The second continuum is C-PCM, with 1.2 times the van der Waals radii (1.32 Å for H, and at least 2.4 Å for metals) and no surface tensions. The values in a vacuum are on the same structures. There most ions with two or more negative charges don't bind their last electrons, which only the basis holds in. CCSD(T) is a composite estimate of its basis limit in a vacuum, with ωB97M-V's solvation energy added: Hartree–Fock in quadruple zeta, MP2's correlation extrapolated from triple and quadruple zeta (both by PySCF), and Psi4's DLPNO-CCSD(T) less its local MP2 in triple zeta, with its normal cut-offs, but for a tight one on pairs and looser ones on triples. The bases are jun-cc-pV(n+d)Z for H, B to F and Al to Cl, cc-pwCVnZ for the d block, and aug-cc-pwCVnZ less its highest diffuse shell for the heavier p block, with core potentials from Cu on. The d block's outer cores and the heavier p block's d shells are correlated, and other cores are frozen. On 14 small reactions of ours, the local approximation was 0.014 eV (0.6% of their mean size) from canonical CCSD(T) on average, and at most 0.04 eV (3%), and bound every complex a little too weakly.", "charges_and_bond_orders": "Charges, Wiberg's bond orders (both in intrinsic atomic orbitals) and frontier levels are ωB97M-V's in SMD. Atoms are numbered by their lines in that point's own structure, and angles are in degrees.", "free_energies": "A free energy adds to each method's energy the zero-point and thermal terms of a rigid rotor and harmonic oscillator, with Grimme's free-rotor entropy for soft modes, at 1 mol/L. Each state is the lowest arrangement that was found for it, with no symmetry number or entropy of conformers, so values are for one bond. Changes of conformer and of hydrogen bonds, the moves of protons away from an intermediate's centre or within the reactants' and products' complexes, and a metal's uptake of water are all taken to be fast.", "barriers_and_rates": "The barrier is the largest rise in free energy along the path, from the separate reactants, their complex, or any intermediate that is reached before that rise's top. B3LYP-D4, with estimated thermal terms, judges which minima off the path are so reached. But where such a minimum seemed deep enough to raise the barrier, and its way in lay within about 30 kJ/mol of that top, ωB97M-V at 25 °C settles it for all methods. Every method's barrier is along the path that is lowest by ωB97M-V, which needn't be its own lowest. Rates are Eyring's, with no tunnelling or recrossing. The continuum is that of pure water at 25 °C at every temperature, which is a rough stand-in for a hot or concentrated bath, and its own entropy is counted in the energy. Bringing molecules together costs a gas's entropy here, so a barrier from the separate reactants probably grows too fast with temperature, by roughly 15 kJ/mol in 100 K, and these rates give no reliable activation energy."}, "known_errors": "These calculations missed their check against measurements, in every method. On 31 measured rates of molecules in water, ωB97M-V's barriers are 13 kJ/mol (17%) off on average, which is over a hundredfold in rate. It orders 49 of 53 clearly different pairs of molecules' rates rightly, but its differences are about as far off as the measured ones are large. Against 19 etch rates of Si, Ge and their compounds, each taken as one site's barrier, it's 27 kJ/mol (30%) off, and orders only 16 of 21 clear pairs rightly, so it doesn't predict selectivities. Its 22 activation energies are 30 kJ/mol (51%) too low on average. No molecule tested an oxidation, fluoride's attack on Si, or any bond of Si or Ge but Si–O, and nothing tested HfO₂, ZrO₂, a low-k film or any III–V compound but AlN. For metals, ωB97M-V's barriers are 15 kJ/mol (29%) too low on average for eight exchanges on dissolved Al and Ga. Against nine etch rates of metals' oxides they are 44 (54%) too low, and order only 8 of 14 clear pairs rightly. The continuum alone hydrates a small ion too weakly, so with few waters the separate reactants lie too high, by tens of kJ/mol where there are none, and the levels above them are too low. The barrier can still be much higher, with so little water to carry a proton or hydrate the group that leaves. In our own tests, three new searches in place of the one, with an earlier and less thorough way of following them up, moved 102 barriers by 4 kJ/mol (6%) on average, 13 of them by over 10, and by at most 26. Converging and vibrating the structures again in a triple-zeta basis on every atom moved 21 smaller cases' barriers by 1.2 kJ/mol (1.4%) on average, and by at most 4. The forces leave out the grid's response. Adding it, on a finer grid, moved 34 structures' free energies by 0.3 kJ/mol on average (0.4% of a typical barrier), and by at most 3.", "separate_reactants": {"about": "The zero of every level is the cluster alone at 1 mol/L, and the etchant together with its waters at 1 mol/L, each in the continuum. Its metal has taken up no more water there, so the other levels include any that it then binds.", "cluster": {"centre": "Ta6", "centre's_charge": 2.02, "centre's_neighbours": [{"atoms": "Ta6–O5", "group": "O(Ta), which leaves", "length_ang": 1.925, "bond_order": 0.86, "charge": -0.82, "hydrogen_bonds_accepted": 0}, {"atoms": "Ta6–O7", "group": "O", "length_ang": 1.758, "bond_order": 1.72, "charge": -0.82, "hydrogen_bonds_accepted": 0, "angle_from_the_leaving_atom": 108}, {"atoms": "Ta6–O8", "group": "OH", "length_ang": 1.923, "bond_order": 0.92, "charge": -0.82, "hydrogen_bonds_accepted": 0, "angle_from_the_leaving_atom": 110}, {"atoms": "Ta6–O9", "group": "OH", "length_ang": 1.923, "bond_order": 0.91, "charge": -0.82, "hydrogen_bonds_accepted": 0, "angle_from_the_leaving_atom": 110}], "highest_filled_eV": -11.182, "lowest_empty_eV": 0.544}, "etchant_with_its_waters": {"molecules": "F⁻", "highest_filled_eV": -10.196}}, "mechanism": "binding first: the metal takes a new group, beside its waters or in place of one, and the bond breaks afterwards", "lowest_path_found": [{"point": "the reactants' complex", "molecules": "Ta₂H₄O₇ + F⁻", "free_energy_at_25_C_kJ_per_mol": {"ωB97M-V": -49.9, "PBE0-D3(BJ)": -59.2, "r²SCAN-D4": -67.2, "LC-ωPBE-D3(BJ)": -47.1, "ωB97M-V in C-PCM": -55.6}, "energy_without_thermal_terms_by_ωB97M-V_kJ_per_mol": -81.3, "centre": "Ta6", "centre's_charge": 2.0, "centre's_neighbours": [{"atoms": "Ta6–O5", "group": "O(Ta), which leaves", "length_ang": 1.936, "bond_order": 0.85, "charge": -0.84, "hydrogen_bonds_accepted": 0}, {"atoms": "Ta6–O7", "group": "OH", "length_ang": 1.894, "bond_order": 1.01, "charge": -0.85, "hydrogen_bonds_accepted": 0, "angle_from_the_leaving_atom": 109}, {"atoms": "Ta6–O8", "group": "OH", "length_ang": 1.932, "bond_order": 0.88, "charge": -0.84, "hydrogen_bonds_accepted": 0, "angle_from_the_leaving_atom": 111}, {"atoms": "Ta6–O9", "group": "O", "length_ang": 1.77, "bond_order": 1.66, "charge": -0.85, "hydrogen_bonds_accepted": 0, "angle_from_the_leaving_atom": 110}]}, {"point": "saddle 1", "what": "Between the two ends of its descents, Ta6–F10 forms.", "unstable_mode_per_cm": "109i", "that_mode_mostly_changes": ["Ta6–F10"], "free_energy_at_25_C_kJ_per_mol": {"ωB97M-V": -40.0, "PBE0-D3(BJ)": -43.6, "r²SCAN-D4": -55.5, "LC-ωPBE-D3(BJ)": -33.8, "ωB97M-V in C-PCM": -52.9}, "energy_without_thermal_terms_by_ωB97M-V_kJ_per_mol": -73.0, "centre": "Ta6", "centre's_charge": 1.98, "centre's_neighbours": [{"atoms": "Ta6–O5", "group": "O(Ta), which leaves", "length_ang": 1.942, "bond_order": 0.84, "charge": -0.84, "hydrogen_bonds_accepted": 0}, {"atoms": "Ta6–O7", "group": "OH", "length_ang": 1.933, "bond_order": 0.91, "charge": -0.84, "hydrogen_bonds_accepted": 0, "angle_from_the_leaving_atom": 113}, {"atoms": "Ta6–O8", "group": "OH", "length_ang": 1.926, "bond_order": 0.9, "charge": -0.83, "hydrogen_bonds_accepted": 0, "angle_from_the_leaving_atom": 112}, {"atoms": "Ta6–O9", "group": "O", "length_ang": 1.76, "bond_order": 1.72, "charge": -0.8, "hydrogen_bonds_accepted": 0, "angle_from_the_leaving_atom": 107}, {"atoms": "Ta6–F10", "group": "F", "length_ang": 2.953, "bond_order": 0.07, "charge": -0.73, "hydrogen_bonds_accepted": 2, "angle_from_the_leaving_atom": 81}]}, {"point": "intermediate 1", "what": "an intermediate with the bond whole, and a new group other than water on the metal", "molecules": "Ta₂H₄O₇F⁻", "free_energy_at_25_C_kJ_per_mol": {"ωB97M-V": -120.0, "PBE0-D3(BJ)": -114.7, "r²SCAN-D4": -128.6, "LC-ωPBE-D3(BJ)": -113.8, "ωB97M-V in C-PCM": -138.5}, "energy_without_thermal_terms_by_ωB97M-V_kJ_per_mol": -154.6, "centre": "Ta6", "centre's_charge": 1.97, "centre's_neighbours": [{"atoms": "Ta6–O5", "group": "O(Ta), which leaves", "length_ang": 2.028, "bond_order": 0.64, "charge": -0.85, "hydrogen_bonds_accepted": 0}, {"atoms": "Ta6–O7", "group": "O", "length_ang": 1.772, "bond_order": 1.65, "charge": -0.86, "hydrogen_bonds_accepted": 0, "angle_from_the_leaving_atom": 104}, {"atoms": "Ta6–O8", "group": "OH", "length_ang": 1.982, "bond_order": 0.76, "charge": -0.9, "hydrogen_bonds_accepted": 0, "angle_from_the_leaving_atom": 86}, {"atoms": "Ta6–O9", "group": "OH", "length_ang": 1.975, "bond_order": 0.8, "charge": -0.87, "hydrogen_bonds_accepted": 0, "angle_from_the_leaving_atom": 155}, {"atoms": "Ta6–F10", "group": "F", "length_ang": 1.981, "bond_order": 0.59, "charge": -0.61, "hydrogen_bonds_accepted": 0, "angle_from_the_leaving_atom": 83}]}, {"point": "saddle 2", "what": "Between the two ends of its descents, Ta6–O5 breaks.", "unstable_mode_per_cm": "60i", "that_mode_mostly_changes": ["O5–Ta6"], "free_energy_at_25_C_kJ_per_mol": {"ωB97M-V": -37.1, "PBE0-D3(BJ)": -42.1, "r²SCAN-D4": -54.1, "LC-ωPBE-D3(BJ)": -30.7, "ωB97M-V in C-PCM": -48.0}, "energy_without_thermal_terms_by_ωB97M-V_kJ_per_mol": -71.6, "centre": "Ta6", "centre's_charge": 1.94, "centre's_neighbours": [{"atoms": "Ta6–O5", "group": "O(Ta), which leaves", "length_ang": 3.196, "bond_order": 0.04, "charge": -0.81, "hydrogen_bonds_accepted": 1}, {"atoms": "Ta6–O7", "group": "O", "length_ang": 1.787, "bond_order": 1.59, "charge": -0.9, "hydrogen_bonds_accepted": 0, "angle_from_the_leaving_atom": 165}, {"atoms": "Ta6–O8", "group": "O", "length_ang": 1.819, "bond_order": 1.37, "charge": -0.91, "hydrogen_bonds_accepted": 1, "angle_from_the_leaving_atom": 84}, {"atoms": "Ta6–O9", "group": "OH", "length_ang": 1.955, "bond_order": 0.82, "charge": -0.88, "hydrogen_bonds_accepted": 0, "angle_from_the_leaving_atom": 61}, {"atoms": "Ta6–F10", "group": "F", "length_ang": 1.943, "bond_order": 0.65, "charge": -0.57, "hydrogen_bonds_accepted": 0, "angle_from_the_leaving_atom": 76}]}, {"point": "the products' complex", "molecules": "TaH₃O₄ + TaHO₃F⁻", "free_energy_at_25_C_kJ_per_mol": {"ωB97M-V": -39.1, "PBE0-D3(BJ)": -47.6, "r²SCAN-D4": -58.5, "LC-ωPBE-D3(BJ)": -32.9, "ωB97M-V in C-PCM": -34.4}, "energy_without_thermal_terms_by_ωB97M-V_kJ_per_mol": -79.4, "centre": "Ta6", "centre's_charge": 1.98, "centre's_neighbours": [{"atoms": "Ta6–O5", "group": "OH(Ta), which leaves", "length_ang": 3.783, "bond_order": 0, "charge": -0.85, "hydrogen_bonds_accepted": 0}, {"atoms": "Ta6–O7", "group": "O", "length_ang": 1.805, "bond_order": 1.44, "charge": -0.9, "hydrogen_bonds_accepted": 1}, {"atoms": "Ta6–O8", "group": "O", "length_ang": 1.807, "bond_order": 1.44, "charge": -0.9, "hydrogen_bonds_accepted": 1}, {"atoms": "Ta6–O9", "group": "OH", "length_ang": 1.934, "bond_order": 0.86, "charge": -0.86, "hydrogen_bonds_accepted": 0}, {"atoms": "Ta6–F10", "group": "F", "length_ang": 1.942, "bond_order": 0.68, "charge": -0.56, "hydrogen_bonds_accepted": 0}]}], "barrier": {"at_25_C_kJ_per_mol": {"ωB97M-V": 82.9, "PBE0-D3(BJ)": 72.6, "r²SCAN-D4": 74.5, "LC-ωPBE-D3(BJ)": 83.0, "ωB97M-V in C-PCM": 104.1}, "range_over_the_methods_kJ_per_mol": 31.5, "that_range_as_percent_of_ωB97M-V's_barrier": 38, "by_ωB97M-V_it_runs": "from intermediate 1 to saddle 2", "its_parts_by_ωB97M-V_kJ_per_mol": {"energy_in_a_vacuum": 80.6, "the_continuum": 2.4, "zero_point_energy": -1.4, "thermal_enthalpy": -2.7, "minus_T_times_entropy": 4.0}, "the_same_rise_by_the_structures'_B3LYP-D4_kJ_per_mol": 66.6}, "rates": [{"celsius": 25, "barrier_by_ωB97M-V_kJ_per_mol": 82.9, "log10_of_the_rate_per_second_with_1_mol_per_L_of_etchant": {"ωB97M-V": -1.7, "PBE0-D3(BJ)": 0.1, "r²SCAN-D4": -0.3, "LC-ωPBE-D3(BJ)": -1.8, "ωB97M-V in C-PCM": -5.4}}, {"celsius": 80, "barrier_by_ωB97M-V_kJ_per_mol": 83.8, "log10_of_the_rate_per_second_with_1_mol_per_L_of_etchant": {"ωB97M-V": 0.5, "PBE0-D3(BJ)": 2.0, "r²SCAN-D4": 1.7, "LC-ωPBE-D3(BJ)": 0.5, "ωB97M-V in C-PCM": -2.7}}], "net_reaction": {"about": "That bond's reaction with the neutral reagent, between separate molecules in the continuum with no explicit water, each at 1 mol/L but for water, which is pure. Against eight measured equilibria, ωB97M-V's net reactions are 28 kJ/mol (109%) too favourable for the four in which HF replaces a borate's OH, and 6 (47%) off on average for the rest. Against the NBS tables (Wagman et al., J. Phys. Chem. Ref. Data 11, Suppl. 2, 1982), ωB97M-V in SMD hydrates a lone HF 14 kJ/mol (43%) too weakly, and a water 4 kJ/mol (16%) too strongly, which by itself makes the side with HF too high.", "smiles": "F + [O]=[Ta]([OH])([OH])[O][Ta](=[O])([OH])[OH] >> [O]=[Ta]([OH])([OH])[F] + [O]=[Ta]([OH])([OH])[OH]", "free_energy_at_25_C_kJ_per_mol": {"ωB97M-V": -27.2, "PBE0-D3(BJ)": -24.6, "r²SCAN-D4": -29.8, "LC-ωPBE-D3(BJ)": -27.6, "CCSD(T)": -17.4, "ωB97M-V in C-PCM": -20.1}, "energy_without_thermal_terms_by_ωB97M-V_kJ_per_mol": -15.5}, "starts_in_the_search": 11064, "series": ["MO(OH)₂–OMO(OH)₂, in which what changes is the element M", "TaO(OH)₂–OTaO(OH)₂ with each etchant"], "structures_ang": {"the separate cluster": ["O -0.142 1.440 -2.378", "Ta -0.532 1.682 -0.681", "O -2.404 2.093 -0.513", "O 0.510 3.146 0.005", "O -0.118 0.062 0.274", "Ta 0.558 -1.716 0.570", "O 1.246 -2.305 -0.937", "O -0.866 -2.887 1.118", "O 1.922 -1.690 1.924", "H -3.028 2.115 -1.255", "H 1.171 3.635 -0.509", "H -1.169 -3.655 0.610", "H 2.852 -1.922 1.772"], "the reactants' complex": ["O -2.798 1.558 0.910", "Ta -1.211 1.485 0.129", "O -1.103 2.811 -1.273", "O 0.086 1.833 1.464", "O -0.908 -0.295 -0.570", "Ta 0.342 -1.772 -0.665", "O 2.057 -1.145 -0.160", "O -0.210 -3.217 0.493", "O 0.469 -2.348 -2.334", "F 2.313 0.760 1.396", "H -1.832 3.396 -1.533", "H 1.037 1.417 1.434", "H -0.427 -4.113 0.193", "H 2.184 -0.369 0.516"], "saddle 1": ["O -0.602 1.055 3.186", "Ta -0.451 -0.206 1.947", "O -0.040 -1.910 2.767", "O -2.085 -0.299 0.992", "O 0.844 0.315 0.609", "Ta 1.128 0.696 -1.275", "O -0.193 1.895 -2.020", "O 1.289 -0.923 -2.307", "O 2.645 1.581 -1.397", "F -1.705 -0.127 -1.414", "H 0.126 -2.039 3.713", "H -1.986 -0.256 -0.060", "H 2.094 -1.202 -2.771", "H -1.063 1.420 -1.972"], "intermediate 1": ["O -1.059 2.051 0.178", "Ta -0.093 1.203 1.397", "O -1.211 0.663 2.881", "O 1.356 2.330 2.008", "O 0.584 -0.311 0.508", "Ta 0.610 -1.346 -1.236", "O 2.195 -0.957 -1.926", "O -0.661 0.014 -1.919", "O -0.108 -2.603 -2.580", "F 0.883 -2.896 -0.033", "H -2.168 0.816 2.924", "H 1.545 3.213 1.653", "H -0.873 0.791 -1.366", "H -1.001 -2.968 -2.489"], "saddle 2": ["O -1.508 0.737 1.068", "Ta -0.703 -0.973 1.239", "O 0.070 -1.143 3.002", "O -2.030 -2.349 0.957", "O 0.559 -1.067 0.005", "Ta 1.059 1.653 -1.598", "O 1.407 2.879 -2.850", "O -0.357 2.269 -0.636", "O 0.576 0.037 -2.586", "F 2.617 1.493 -0.449", "H 1.021 -1.242 3.164", "H -1.973 -3.005 0.245", "H -1.091 1.388 0.394", "H 0.353 -0.677 -1.956"], "the products' complex": ["O -1.776 1.692 2.666", "Ta -0.901 0.870 1.369", "O 0.934 0.717 1.900", "O -1.018 1.842 -0.309", "O -1.664 -0.875 1.161", "Ta 1.160 -1.321 -1.316", "O 2.172 -0.771 0.075", "O -0.207 -2.257 -0.594", "O 0.408 0.260 -2.137", "F 2.206 -2.431 -2.517", "H 1.490 0.167 1.264", "H -1.511 2.665 -0.451", "H -1.176 -1.470 0.512", "H -0.117 0.912 -1.622"]}, "run_times": ["search by a learned potential (OrbMol-v2) plus a model of solvation, 4 runs (13 to 14 atoms): 181 to 860 s each on 16 vCPUs (AMD EPYC).", "convergence of saddles, with the descents to their ends, by B3LYP-D4 in C-PCM water, in PySCF, 4 runs (14 atoms): 473 to 1,843 s each on 8 vCPUs (AMD EPYC, Intel Xeon).", "relaxation of the lowest candidates by B3LYP-D4 in C-PCM water, in PySCF, 4 runs (13 to 14 atoms): 264 to 449 s each on 8 vCPUs (AMD EPYC, Intel Xeon).", "vibrations by B3LYP-D4 in C-PCM water, in PySCF, 6 runs (13 to 14 atoms): 232 to 419 s each on 16 vCPUs (AMD EPYC, Intel Xeon).", "def2-TZVPD single points in PySCF, in four functionals in SMD water, and in ωB97M-V also in C-PCM and a vacuum, 12 runs (1 to 14 atoms): 8 to 902 s each on 4 vCPUs (AMD EPYC).", "relaxation of the lowest candidates by B3LYP-D4 in C-PCM water, in PySCF, 4 runs (1 to 8 atoms): 10 to 116 s each on 4 vCPUs (AMD EPYC).", "search by a learned potential (OrbMol-v2) plus a model of solvation, 3 runs (2 to 8 atoms): 11 to 170 s each on 4 vCPUs (AMD EPYC).", "vibrations by B3LYP-D4 in C-PCM water, in PySCF, 3 runs (2 to 8 atoms): 7 to 147 s each on 4 vCPUs (AMD EPYC, Intel Xeon)."]}